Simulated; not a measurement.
{"formula": "Ga5As3S3", "space_group": "Pmm2", "property": "point defect", "of": {"defect": "interstitial As"}, "method": {"name": "HSE06 supercell at one k-point, with the atoms held where r²SCAN left them after a search in PBEsol, and corrected for its size", "program": "VASP 6.6.1, with our DFT code for the band gap and the permittivities, and pydefect 0.10.1 for the correction"}, "notes": ["Charges from −1 to −3 were calculated, in a supercell of 55 atoms whose images lie 9.6 Å apart. There, at one mean-value k-point, away from Γ, VASP relaxed 13 defect structures with PBEsol, and then, with r²SCAN, the best at each charge that the defect held. A relaxation stops, often at its first step in the second functional, once it is predicted to gain under 4 meV more in the first or 8 meV in the second, and that gain is counted. One that runs out of steps may have up to 50 meV left. The size correction (after Kumagai and Oba) uses a static permittivity of 10.2 to 12.7 by axis.", "VASP then ran HSE06 on one of the defect's structures and on the perfect cell, with the atoms held. Those are the states that were stable in r²SCAN or might become so, and the hybrid hasn't tested any other charge. The valence-band top is the perfect cell's highest level, moved by r²SCAN's step from its k-point to the true top, and the gap of 1.7 eV is HSE06's by our DFT code.", "Only its likeliest places were calculated, so a lower one may have been missed. Only the nearest neighbours are listed, so longer bonds may be left out.", "The remaining notes are on the crystal's structure and ground state.", "The gap in r²SCAN is typically 20 to 30% too narrow, by our tests."], "caution": "Some of these results are doubtful; see the notes after them.", "values": {"host_band_gap_eV": 1.71, "stable_charges": null, "transition_levels": [{"charges": "0/-1", "above_valence_band_eV": null, "below_conduction_band_eV": null}]}, "structure": {"cell": {"a": 3.884, "b": 11.606, "c": 5.577}, "sites": [["Ga", "1a", 0, 0, 0], ["Ga", "2g", 0, 0.3454, 0.0274], ["Ga", "2h", 0.5, 0.1748, 0.5042], ["As", "1c", 0.5, 0, 0.2597], ["As", "2g", 0, 0.1767, 0.7627], ["S", "1b", 0, 0.5, 0.7964], ["S", "2h", 0.5, 0.3401, 0.2738]], "relaxed_in": "r²SCAN", "starting_structure": "a calculated one, made by putting other elements into a structure from the Materials Project or the Crystallography Open Database and relaxing it with the learned potential PET-OMat"}, "ground_state": {"method": "r²SCAN", "program": "our DFT code", "energy_above_hull_meV_per_atom": 20, "magnetic_order": "none"}, "notes_on_the_results": {"notes": ["The study in r²SCAN has these doubts. A separate search, for the crystal's doping limits, found this defect lower, with a formation energy at the valence-band top of 0.48 eV at a charge of +3, 1.02 eV at +2 and 1.38 eV at +1. So which charges are stable isn't settled, nor is any level or energy that this undercuts. The hybrid ran only on its structures, so a level beside a charge of +3, +2, +1, 0 and −1 isn't settled here either.", "As the Fermi level rises through the gap, the defect's charge seems to go from 0 to −1. (0/−1) isn't settled: at a charge of 0, the search for a trapped hole found only one that has at most a quarter of its orbital on any one atom, and whose depth this method can't give. Such a carrier can still be a small polaron that one atom shares with its neighbours. By r²SCAN or r²SCAN+rVV10, with the self-interaction taken out, most that we examined had over two thirds of their orbital on seven atoms. It isn't known whether the defect can turn positive.", "Counting from the valence-band top, the study from r²SCAN's energies, in the same gap, has (0/−1) not settled.", "At a charge of −1, it has 1 S at 2.21 Å and 2 Ga at 2.39 Å, and one S atom has moved 1.8 Å away from it."], "on_the_method": {"known_error": "This sort of defect wasn't checked systematically, but donors' levels deeper than 0.1 eV were 0.3 eV from measured ones on average, and anion vacancies' 0.5 eV."}}, "run_times": {"this_property": ["Our DFT code, r²SCAN single point (11 atoms, 32 k-points): 12 s on 4 vCPUs (Intel Xeon).", "Our DFT code, HSE06 single point with band energies (11 atoms, 64 k-points, bands at 4 k-points): 1.8 min on 16 vCPUs (AMD EPYC).", "Our DFT code, r²SCAN single point with band energies (11 atoms, 72 k-points, bands at 4 k-points): 20 s on 4 vCPUs (Intel Xeon).", "Our DFT code, r²SCAN DFPT Γ-point phonons, permittivity and Born charges with their ground state (11 atoms, 100 k-points, further k-points of its own for the field's response): 2.2 min on 16 vCPUs (Intel Xeon).", "pydefect, finite-size charge corrections, 22 runs: 2 to 6 s each on 4 vCPUs (AMD EPYC), summing to 66 s.", "Its runs, timed or not, include those on the perfect crystal, and the semilocal search for the defect's structures."]}}